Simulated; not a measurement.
{"formula": "NaSc(HPO4)2", "space_group": "Cc", "property": "spin–orbit splittings at the band edges", "method": {"name": "r²SCAN with spin–orbit coupling", "program": "dft", "known_error": "In our tests on 11 semiconductors with no atom heavier than tellurium, r²SCAN's split-off energies were typically 5% under the measured ones (in Carrier and Wei, arXiv:cond-mat/0403409), while its gaps are usually too narrow, and its spin splittings have had only one test against measurement (Sakano et al., arXiv:1205.3005)."}, "notes": ["The bands, and so the gap, were made self-consistent with spin–orbit coupling, with no atom moved.", "Coordinates of k are in the reciprocal axes of the conventional cell.", "The remaining notes are on the crystal's structure and ground state.", "The gap in r²SCAN is typically 20 to 30% too narrow, by our tests."], "values": {"r²SCAN_gap_without_the_coupling_eV": 5.59, "r²SCAN_gap_with_the_coupling_eV": 5.59, "valence_top_at": "zone-boundary point k = (0, 1, 0)", "conduction_bottom_at": "Γ", "valence_spin_splitting_meV": 0, "valence_spin_splitting_coefficient_α_eV_Å": "under 0.05", "conduction_spin_splitting_meV": 0, "conduction_spin_splitting_coefficient_α_eV_Å": "under 0.05"}, "structure": {"cell": {"a": 10.41, "b": 16.367, "c": 9.067, "beta": 122.83}, "sites": [["Na", "4a", 0, 0.1726, 0], ["Na", "4a", 0.0625, 0.311, 0.5822], ["Sc", "4a", 0.4321, 0.1118, 0.3296], ["Sc", "4a", 0.4593, 0.3645, 0.8644], ["H", "4a", 0.2472, 0.0615, 0.9674], ["H", "4a", 0.2437, 0.384, 0.1572], ["H", "4a", 0.3259, 0.4915, 0.4528], ["H", "4a", 0.3732, 0.0783, 0.7653], ["P", "4a", 0.1182, 0.0018, 0.7166], ["P", "4a", 0.139, 0.4838, 0.6911], ["P", "4a", 0.2646, 0.2749, 0.0404], ["P", "4a", 0.3352, 0.1904, 0.6165], ["O", "4a", 0.0022, 0.0411, 0.5411], ["O", "4a", 0.0504, 0.0766, 0.2363], ["O", "4a", 0.0979, 0.4543, 0.0461], ["O", "4a", 0.0972, 0.2939, 0.9], ["O", "4a", 0.1462, 0.0663, 0.8612], ["O", "4a", 0.1656, 0.1915, 0.5489], ["O", "4a", 0.2292, 0.4646, 0.3658], ["O", "4a", 0.2449, 0.4163, 0.702], ["O", "4a", 0.2724, 0.0144, 0.2377], ["O", "4a", 0.2815, 0.1898, 0.1179], ["O", "4a", 0.3154, 0.6626, 0.6978], ["O", "4a", 0.3676, 0.2859, 0.9711], ["O", "4a", 0.362, 0.1594, 0.478], ["O", "4a", 0.4089, 0.2739, 0.68], ["O", "4a", 0.4204, 0.1328, 0.7847], ["O", "4a", 0.4959, 0.0559, 0.1678]], "relaxed_in": "r²SCAN", "starting_structure": "a measured one from the Crystallography Open Database"}, "ground_state": {"method": "r²SCAN", "program": "dft", "energy_above_hull_meV_per_atom": 0, "magnetic_order": "none"}, "notes_on_the_results": {"notes": ["Without the coupling, neither edge is a threefold level that lies clear of the other bands, so no split-off energy is given.", "Spins at the valence edge: the band's two branches lie within 1 meV of each other. Near the zone-boundary point k = (0, 1, 0) they have no splitting that is linear in k, or one with a coefficient under 0.05 eV Å.", "Spins at the conduction edge: the band's two branches lie within 1 meV of each other. Near Γ they have no splitting that is linear in k, or one with a coefficient under 0.05 eV Å. The fit gives about 0.013, which is too small to be resolved here."]}, "run_times": {"this_property": ["r²SCAN+SOC single point with band energies (56 atoms, 16 k-points, with a search for the band edges over many further k-points): 5.1 min on 16 vCPUs (AMD EPYC)."]}}